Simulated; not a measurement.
{"formula": "Sc3Mg2Ni2", "space_group": "Cmmm", "property": "a calculation that gave no result", "of": {"calculation": "magnetocrystalline anisotropy", "settings": {"functional": "r2SCAN", "self-consistent": false}}, "method": {"name": "magnetocrystalline anisotropy, for the crystal as relaxed in r²SCAN", "program": "dft"}, "notes": ["The remaining notes are on the crystal's structure and ground state.", "r²SCAN can give a metal moments that are too large, or that the real one lacks, and can choose the wrong order."], "caution": "The crystal's structure or ground state is in some doubt; see the notes after the results.", "structure": {"cell": {"a": 3.661, "b": 21.687, "c": 3.43}, "sites": [["Sc", "2a", 0, 0, 0], ["Sc", "4i", 0, 0.1801, 0], ["Mg", "4j", 0, 0.4115, 0.5], ["Ni", "4j", 0, 0.2838, 0.5]], "relaxed_in": "r²SCAN", "starting_structure": "a calculated one from the Alexandria database"}, "ground_state": {"method": "r²SCAN", "program": "dft", "energy_above_hull_meV_per_atom": 44, "magnetic_order": "antiferromagnetic", "kind_of_order_is_decided_in_this_method": false}, "notes_on_the_results": {"notes": ["The anisotropy is not settled, since the spins' response to spin–orbit coupling could not be solved.", "The remaining notes are on the crystal's structure and ground state.", "The magnetic order is undecided, since the lowest states are too close to rank with confidence."]}, "run_times": {"this_calculation": ["r²SCAN single point with force-theorem magnetic anisotropy, stopped by an error (14 atoms, 162 k-points, spin-polarised): 2.9 min on 16 vCPUs (Intel Xeon)."]}}